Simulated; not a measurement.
{"stack": "Al₂O₃ on Al₀.₂₅Ga₀.₇₅N(0001)", "model": "The clean cell has 285 atoms and is 11.5 × 11.5 Å in the plane. It repeats 13 Å of Al₀.₂₅Ga₀.₇₅N and 11 Å of amorphous Al₂O₃, with no vacuum. The cell is a periodic stack of 13 Å of Al₀.₂₅Ga₀.₇₅N(0001), at GaN's r²SCAN lattice in the plane, and 11 Å of amorphous Al₂O₃, of about 3.2 g/cm³. The alloy's Al atoms lie at random, while its band edges are those of an ordered crystal. The channel's two faces have 12 N–Al, 10 Ga–O, 4 Al–O, 3 N–H and 1 Ga–H bonds. The film has just enough oxygen to close every shell. The learned potentials NEP89 and PET-MAD melted the film and cooled it over about 110 ps, with restraints that kept the faces' chosen bonds, the layers and a small dipole, and hindered its crystallising. It was chosen from several such quenches for a clean gap and a weak field in the channel, in r²SCAN, as Al₂O₃ on GaN(0001), whose elements were then changed. r²SCAN made and undid 24 defects in it, to let it settle, and relaxed its atoms and its period. A real interface has many local structures, and this is only one model. The disorder of so small a cell leaves a built-in field of about 0.6 V/nm in the film, in HSE06, which shifts its levels with depth. The Al₂O₃ has partly ordered, following the crystal, with its O in five planes, so it is no true glass, though its band edges are taken as the glass's.", "method": "Plane-wave PAW DFT, with waves that fade out about a cutoff of 510 eV and end at 561, the one k-point (¼, ¼, ¼) and 0.01 eV of Gaussian smearing. The meta-GGA r²SCAN and the screened hybrid HSE06 each relaxed all the atoms, at a fixed lattice. A layer's band edges are calculated apart, in the same functional on a k-mesh, and lined up by the potential at its inner atoms. They are the bulk material's, and lack a thin layer's confinement, though a monolayer's are those of the lone sheet. A crystal's have r²SCAN's shift from spin–orbit coupling, which nothing else has, and a glass's lie in the tails of its bands. The edges of Al₀.₂₅Ga₀.₇₅N are its own crystal's, with the stack's lattice, over the whole zone and with r²SCAN's shift from spin–orbit coupling. The edges of amorphous Al₂O₃ are the mean highest filled and lowest empty levels of 6 bulk cells of about 110 atoms. They lie in its bands' tails, lack spin–orbit coupling, and in HSE06 scatter by 0.16 and 0.10 eV. Learned potentials quenched those cells, which were picked from more for a low energy and a wide gap, and DFT relaxed them.", "known_errors": "Against 36 measured valence offsets at insulators, HSE06 was 0.73 eV off on average (36% of their size), mostly too low. That missed our marks, but beat predicting no change between like cases. Against 21 measured barriers for electrons, counted from either edge of the channel, HSE06 was 0.62 eV off on average (19% of their size). That missed our marks, but beat predicting no change between like cases. Laboratories differ by over 1 eV on several of these pairs, and many samples have an interlayer that these stacks lack. This stack's HSE06 barrier for holes from Al₀.₂₅Ga₀.₇₅N into amorphous Al₂O₃, at its (0001) face, is 0.77 eV (77%) under the median of 2 laboratories' measurements. This stack's HSE06 barrier for electrons from Al₀.₂₅Ga₀.₇₅N into amorphous Al₂O₃, at its (0001) face, is 0.64 eV (30%) under one laboratory's measurement. So small an interface with a glass has a dipole of its own: over the unstrained models of SiO₂ on Si(001), HSE06's barrier for holes runs from 3.4 to 4.1 eV, a range of 18%. G₀W₀'s edges aren't shown to be better than the hybrids'. It has no vertex terms or vibrations, its gap of Si is 1.41 eV, or 26% over the 1.12 measured at room temperature, and a start from r²SCAN made seven crystals' gaps 6 to 15% narrower.", "band_offsets": [{"at": "interface 1, the Ga face, (0001), of Al₀.₂₅Ga₀.₇₅N under Al₂O₃", "from": "Al₀.₂₅Ga₀.₇₅N", "into": "amorphous Al₂O₃", "barrier for holes, eV": {"HSE06": 0.23, "HISS": 0.44, "TASK": 0.08, "r²SCAN": -0.03}, "barrier for electrons, eV": {"HSE06": 1.5, "HISS": 1.47, "TASK": 2.36, "r²SCAN": 1.51}}, {"at": "interface 2, the N face, (000-1), of Al₀.₂₅Ga₀.₇₅N under Al₂O₃", "from": "Al₀.₂₅Ga₀.₇₅N", "into": "amorphous Al₂O₃", "barrier for holes, eV": {"HSE06": 1.03, "HISS": 1.26, "TASK": 0.84, "r²SCAN": 0.76}, "barrier for electrons, eV": {"HSE06": 0.7, "HISS": 0.65, "TASK": 1.61, "r²SCAN": 0.72}}], "layers": [{"material": "Al₀.₂₅Ga₀.₇₅N", "heights_angstrom": [-0.8, 11.9], "bulk_gap_eV": {"HSE06": 3.71, "HISS": 4.6, "TASK": 3.67, "r²SCAN": 2.89}, "the edges' shifts by G₀W₀ from HSE06, in the bulk crystal, eV": {"valence": -0.83, "conduction": -0.07}, "HSE06's slope of an electron's energy along z, eV/nm, by a fit that is drawn towards zero where the sites scatter": 0.04}, {"material": "amorphous Al₂O₃", "heights_angstrom": [11.9, 22.7], "bulk_gap_eV": {"HSE06": 5.44, "HISS": 6.51, "TASK": 6.12, "r²SCAN": 4.37}, "HSE06's slope of an electron's energy along z, eV/nm, by a fit that is drawn towards zero where the sites scatter": -0.79}], "this_cell's_own_gap_at_its_k_point_eV": {"HSE06": 4.58, "HISS": 5.4, "TASK": 4.57, "r²SCAN": 3.74}, "structure_in_HSE06": {"lattice_angstrom": [[11.479, 0.0, 0.0], [-0.441, 11.47, 0.0], [-0.336, -0.454, 23.516]], "symbols": ["N", "N", "N", "N", "N", "N", "N", "N", "N", "N", "N", "N", "N", "N", "N", "Ga", "Ga", "Ga", "Ga", "Al", "Ga", "Al", "Ga", "Al", "Ga", "Ga", "Al", "Ga", "Ga", "Ga", "N", "N", "N", "N", "N", "N", "N", "N", "N", "N", "N", "N", "N", "N", "N", "Ga", "Al", "Ga", "Al", "Ga", "Al", "Ga", "Ga", "Ga", "Ga", "Ga", "Ga", "Ga", "Ga", "Ga", "N", "N", "N", "N", "N", "N", "N", "N", "N", "N", "N", "N", "N", "N", "N", "Ga", "Ga", "Ga", "Ga", "Ga", "Ga", "Ga", "Al", "Ga", "Ga", "Al", "Ga", "Al", "Ga", "Al", "N", "N", "N", "N", "N", "N", "N", "N", "N", "N", "N", "N", "N", "N", "N", "Al", "Ga", "Al", "Ga", "Ga", "Ga", "Ga", "Ga", "Al", "Al", "Ga", "Ga", "Ga", "Ga", "Ga", "N", "N", "N", "N", "N", "N", "N", "N", "N", "N", "N", "N", "N", "N", "N", "Ga", "Ga", "Ga", "Ga", "Ga", "Al", "Ga", "Al", "Ga", "Ga", "Ga", "Al", "Al", "Ga", "Ga", "O", "O", "O", "O", "O", "O", "O", "O", "H", "O", "O", "O", "O", "O", "O", "H", "H", "H", "O", "O", "O", "O", "Al", "Al", "O", "O", "O", "Al", "Al", "O", "O", "Al", "Al", "O", "O", "Al", "O", "Al", "Al", "O", "O", "Al", "O", "Al", "Al", "Al", "O", "O", "Al", "Al", "O", "Al", "Al", "Al", "O", "O", "O", "Al", "Al", "O", "Al", "O", "Al", "Al", "O", "O", "O", "Al", "O", "Al", "O", "Al", "Al", "Al", "O", "Al", "O", "Al", "O", "Al", "Al", "O", "O", "O", "O", "Al", "O", "O", "O", "Al", "Al", "O", "O", "Al", "O", "O", "Al", "Al", "O", "O", "Al", "Al", "Al", "O", "Al", "O", "Al", "O", "Al", "O", "O", "Al", "O", "O", "O", "O", "O", "O", "O", "O", "Al", "O", "Al", "O", "Al", "Al", "O", "O", "Al", "Al", "O", "O", "Al", "O", "O"], "positions_angstrom": [[0.35, 1.68, 0.21], [3.49, 0.89, 0.02], [2.53, 4.0, 0.12], [1.73, 7.08, 0.29], [0.8, 10.09, 0.07], [6.53, 0.16, 0.32], [5.57, 3.18, 0.05], [4.71, 6.29, 0.21], [3.94, 9.33, 0.26], [8.72, 2.4, 0.16], [7.84, 5.5, 0.07], [6.92, 8.59, 0.19], [10.95, 4.8, 0.12], [10.04, 7.85, 0.33], [9.11, 10.92, 0.33], [-0.08, -0.13, 0.81], [2.18, 2.18, 0.73], [1.22, 5.26, 0.81], [0.35, 8.35, 0.86], [5.17, 1.46, 0.73], [4.32, 4.47, 0.77], [3.48, 7.58, 0.85], [2.56, 10.63, 0.76], [8.28, 0.72, 0.88], [7.34, 3.72, 0.69], [6.53, 6.77, 0.78], [5.66, 9.84, 0.86], [10.47, 3.01, 0.76], [9.57, 6.0, 0.81], [8.66, 9.09, 0.9], [-0.09, -0.1, 2.75], [2.15, 2.17, 2.7], [1.23, 5.3, 2.76], [0.39, 8.31, 2.8], [5.16, 1.39, 2.68], [4.31, 4.49, 2.73], [3.39, 7.56, 2.74], [2.55, 10.67, 2.72], [8.24, 0.68, 2.76], [7.39, 3.73, 2.69], [6.52, 6.8, 2.74], [5.65, 9.89, 2.75], [10.51, 2.97, 2.71], [9.61, 6.01, 2.77], [8.72, 9.09, 2.82], [0.36, 1.7, 3.36], [3.44, 0.93, 3.34], [2.54, 3.98, 3.35], [1.68, 7.05, 3.38], [0.8, 10.12, 3.4], [6.5, 0.18, 3.34], [5.63, 3.19, 3.32], [4.75, 6.28, 3.35], [3.86, 9.37, 3.35], [8.73, 2.48, 3.35], [7.83, 5.5, 3.36], [6.95, 8.58, 3.41], [10.94, 4.75, 3.38], [10.06, 7.81, 3.38], [9.16, 10.89, 3.39], [0.31, 1.72, 5.31], [3.4, 0.9, 5.26], [2.54, 3.98, 5.3], [1.66, 7.04, 5.28], [0.82, 10.13, 5.34], [6.52, 0.18, 5.24], [5.64, 3.21, 5.28], [4.79, 6.32, 5.31], [3.84, 9.39, 5.3], [8.78, 2.48, 5.31], [7.81, 5.54, 5.31], [6.98, 8.56, 5.36], [10.92, 4.71, 5.34], [10.03, 7.84, 5.33], [9.17, 10.84, 5.35], [-0.09, -0.08, 5.96], [2.09, 2.19, 5.94], [1.22, 5.25, 5.95], [0.34, 8.33, 5.94], [5.17, 1.43, 5.9], [4.32, 4.51, 5.89], [3.43, 7.58, 5.92], [2.55, 10.63, 5.92], [8.28, 0.68, 5.92], [7.41, 3.73, 5.92], [6.53, 6.81, 5.91], [5.63, 9.87, 5.91], [10.5, 2.96, 5.95], [9.6, 6.03, 5.92], [8.73, 9.09, 5.93], [-0.06, -0.05, 7.92], [2.06, 2.23, 7.92], [1.25, 5.23, 7.93], [0.35, 8.32, 7.89], [5.16, 1.45, 7.85], [4.27, 4.5, 7.83], [3.43, 7.62, 7.87], [2.57, 10.61, 7.83], [8.28, 0.71, 7.88], [7.44, 3.7, 7.87], [6.53, 6.81, 7.8], [5.58, 9.88, 7.86], [10.5, 2.91, 7.86], [9.62, 6.01, 7.86], [8.75, 9.1, 7.83], [0.33, 1.69, 8.54], [3.39, 0.92, 8.51], [2.57, 3.97, 8.48], [1.68, 7.05, 8.51], [0.81, 10.1, 8.54], [6.5, 0.19, 8.5], [5.63, 3.24, 8.44], [4.76, 6.3, 8.41], [3.86, 9.38, 8.47], [8.75, 2.45, 8.46], [7.84, 5.52, 8.47], [6.96, 8.62, 8.44], [10.91, 4.72, 8.5], [10.06, 7.79, 8.5], [9.19, 10.89, 8.5], [0.3, 1.68, 10.49], [3.37, 0.89, 10.48], [2.65, 3.98, 10.39], [1.69, 7.03, 10.48], [0.85, 10.04, 10.5], [6.46, 0.21, 10.46], [5.6, 3.27, 10.38], [4.77, 6.28, 10.33], [3.85, 9.42, 10.36], [8.78, 2.47, 10.34], [7.81, 5.54, 10.42], [6.94, 8.7, 10.37], [10.88, 4.7, 10.47], [10.06, 7.76, 10.45], [9.22, 10.88, 10.45], [-0.06, -0.18, 11.18], [2.08, 2.23, 11.06], [1.23, 5.2, 10.89], [0.34, 8.26, 11.14], [5.12, 1.51, 11.03], [4.38, 4.56, 10.99], [3.5, 7.6, 10.97], [2.55, 10.6, 11.11], [8.28, 0.69, 11.05], [7.4, 3.72, 10.92], [6.5, 6.87, 10.96], [5.59, 9.91, 10.99], [10.46, 2.93, 11.04], [9.54, 6.01, 11.17], [8.75, 9.11, 11.0], [0.2, -0.74, 12.99], [1.88, 2.43, 12.99], [1.16, 4.99, 12.72], [0.24, 7.87, 13.05], [4.74, 2.02, 12.85], [4.74, 4.76, 12.75], [3.88, 7.48, 12.77], [2.59, 10.79, 12.91], [8.32, 0.72, 12.59], [7.34, 3.37, 12.75], [6.61, 7.35, 12.72], [5.33, 9.91, 12.73], [10.41, 2.98, 12.87], [9.01, 6.11, 13.01], [9.08, 8.96, 12.82], [0.01, 1.21, 22.7], [1.36, 6.65, 22.78], [6.22, -0.31, 22.82], [14.75, 5.11, 17.29], [-0.23, -2.7, 17.3], [5.55, 0.4, 14.82], [-9.37, 3.59, 19.22], [2.82, 13.7, 18.81], [13.84, 6.34, 16.42], [5.31, 7.94, 17.22], [9.49, 10.19, 15.11], [5.11, 6.78, 14.91], [0.99, 9.1, 16.77], [7.88, 13.51, 21.78], [6.7, 2.91, 15.08], [12.32, 3.35, 15.4], [-2.31, 13.85, 17.95], [6.17, 19.46, 21.76], [6.49, 8.02, 19.81], [19.47, 8.17, 16.98], [-1.3, 0.45, 15.26], [8.01, 6.84, 21.61], [3.18, 0.37, 21.55], [9.33, 5.71, 14.79], [0.54, 3.53, 21.22], [5.93, 4.41, 17.23], [11.75, 3.36, 19.34], [-0.63, 10.92, 19.18], [4.08, 10.57, 19.21], [10.85, 18.04, 19.7], [11.99, 3.56, 13.67], [0.75, 9.65, 15.12], [5.78, 4.68, 21.43], [8.76, 2.85, 13.75], [5.77, -3.18, 13.69], [4.26, -9.21, 17.14], [5.22, 2.86, 21.42], [8.64, 16.71, 18.56], [8.02, 9.54, 15.84], [1.68, 6.56, 19.36], [2.41, 6.17, 14.65], [2.52, 8.1, 16.73], [-1.86, 7.46, 22.02], [-0.56, 16.21, 16.33], [-2.64, 12.0, 21.29], [8.16, 7.65, 13.56], [3.11, 0.68, 14.99], [3.33, 2.16, 13.98], [15.48, 6.04, 13.8], [3.74, 8.73, 19.26], [-4.25, 9.67, 21.5], [12.23, 6.14, 16.87], [4.03, 9.03, 16.55], [6.71, 2.0, 21.23], [0.91, -1.95, 21.63], [-8.52, 11.99, 19.47], [3.66, 8.92, 21.91], [2.23, 3.55, 21.75], [2.92, 5.22, 19.24], [11.93, 0.8, 15.07], [-0.89, 4.46, 21.72], [9.87, 12.76, 16.78], [-7.31, 10.73, 13.83], [5.9, 10.7, 19.09], [1.14, 11.15, 14.19], [4.96, -10.72, 16.35], [-4.06, -2.91, 14.75], [-1.73, 5.69, 16.82], [11.11, 5.36, 14.6], [4.65, 5.92, 19.3], [7.11, 9.6, 19.73], [-1.75, 7.11, 18.86], [4.6, -7.95, 14.85], [10.84, 14.88, 17.55], [-1.2, 9.21, 18.98], [5.06, 7.58, 18.94], [2.04, 8.59, 21.35], [2.96, 13.67, 21.43], [-2.08, 11.86, 19.57], [3.04, 5.04, 21.18], [7.97, -5.62, 15.53], [18.21, 11.75, 17.93], [13.0, -0.09, 19.1], [4.42, -0.94, 21.19], [7.53, 5.12, 19.58], [7.58, 5.04, 21.52], [0.55, 1.93, 16.56], [-3.97, 4.14, 16.18], [1.14, 11.12, 21.02], [6.96, -4.23, 16.01], [7.72, -0.46, 16.4], [5.89, 4.55, 19.05], [-3.43, 12.57, 18.65], [8.74, 10.39, 22.03], [10.64, 4.84, 19.5], [-2.01, -7.51, 15.05], [10.09, -4.0, 16.91], [1.51, 1.33, 18.0], [-0.67, 6.29, 21.46], [4.34, 14.66, 19.53], [8.68, 10.02, 19.22], [10.04, -3.87, 14.99], [8.49, 3.7, 17.67], [10.02, 9.2, 21.63], [-6.66, 7.56, 21.6], [6.61, 12.55, 15.43], [8.7, 1.28, 14.62], [1.94, 8.37, 19.53], [3.96, 10.66, 17.3], [11.02, -2.28, 13.94], [12.32, 6.37, 13.78], [-0.92, 2.06, 19.48], [4.25, 9.31, 14.87], [5.69, 3.38, 13.63], [4.46, 5.81, 21.86], [13.48, -1.67, 18.36], [0.11, 8.43, 19.96], [4.36, 3.85, 16.59], [6.16, 1.33, 17.03], [8.48, 15.24, 21.48]]}, "run_times": ["r²SCAN relaxation (285 atoms): 55 s on 16 vCPUs (AMD EPYC).", "r²SCAN single point with a search for lower states in the DFT code (285 atoms): 111 s on 16 vCPUs (AMD EPYC).", "HSE06 relaxation (285 atoms): 322 s on 16 vCPUs (AMD EPYC).", "HSE06 single point with a search for lower states in the DFT code (285 atoms): 36 s on one H200.", "HISS single point with a search for lower states in the DFT code (285 atoms): 59 s on one H200.", "TASK single point with a search for lower states in the DFT code (285 atoms): 141 s on 16 vCPUs (AMD EPYC)."]}